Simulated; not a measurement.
{"formula": "AgCuIn2Se4", "space_group": "I-4", "property": "surface energy and band edges", "of": {"face": "(0 0 1)", "terminations": ["half a plane of CuIn, with 2 Se at 1.39 Å beneath it as cut", "half a plane of CuIn, with 2 Se at 1.39 Å beneath it as cut"]}, "method": {"name": "r²SCAN+rVV10 on a slab, with HSE06 for the band edges that are marked so", "program": "dft", "known_error": "In our tests on ten faces, ionisation energies were on average 0.4 eV off in HSE06 and 0.8 in r²SCAN, and up to 1.1 and 1.7 too low (MgO), and seven faces' affinities 0.3 and 0.4 eV off on average, and up to 0.9 and 1.2; the surface energy is untested."}, "notes": ["Those differ slightly, which adds to the error of any difference between the runs, and can by itself fail a check.", "The cut leaves half of one plane on each side, and a face that ends in a whole plane can have very different values.", "The cut breaks 5.7 Cu–Se (2.41 Å) and 5.7 In–Se (2.61 Å) bonds per nm², for the two new faces together.", "The slab's two sides end in the same planes, but their atoms may lie differently, so its energy and stress are their means, and any pair of numbers has one for each.", "The slab is bare and stoichiometric. A learned potential (PET-OMat) chose its cut and starting positions, from which r²SCAN+rVV10 relaxed it, with its middle held. A reconstruction may have been missed.", "The remaining notes are on the crystal's structure and ground state.", "r²SCAN+rVV10 puts Cu's and Ag's filled d levels too high, so such a compound's gap is typically 0.6 to 1.1 eV too narrow, and can close."], "caution": "Some of these results are doubtful; see the notes after them.", "values": {"mean_surface_energy_J_per_m2": 0.7, "ionisation_energy_eV": [4.63, 5.24], "electron_affinity_eV": [4.52, 5.13], "ionisation_energy_hse06_eV": [5.05, 5.62], "electron_affinity_hse06_eV": [4.22, 4.8], "mean_tensile_surface_stress_averaged_over_directions_N_per_m": 0.6, "outer_atoms_move_out_from_slab_middle_A": [{"Cu": -1.39, "In": 0.27}, {"Cu": -1.41, "In": -1.4}]}, "structure": {"cell": {"a": 5.911, "c": 11.831}, "sites": [["Ag", "2a", 0, 0, 0], ["Cu", "2c", 0, 0.5, 0.25], ["In", "2b", 0, 0, 0.5], ["In", "2d", 0, 0.5, 0.75], ["Se", "8g", 0.2338, 0.263, 0.3678]], "relaxed_in": "r²SCAN+rVV10", "starting_structure": "a calculated one from the Materials Project", "slab": {"atoms": 64, "thickness_A": 23.7, "surface_cell": {"a": 8.36, "b": 8.36, "gamma": 90.0}}}, "ground_state": {"method": "r²SCAN+rVV10", "program": "dft", "energy_above_hull_meV_per_atom": 4, "magnetic_order": "none"}, "notes_on_the_results": {"notes": ["Relaxing forms new Se–Se bonds of 2.40 Å.", "It moves In atoms by up to 1.8 Å, so the values are of a face that has rearranged, and may no longer end as it was cut.", "Another cut of this face gives 0.75 J/m², as the mean of its two sides."]}, "run_times": {"this_property": ["The learned potential PET-OMat, first guess at the structure, which DFT may not use (8 atoms): 10 s on 4 vCPUs (AMD EPYC).", "The learned potential PET-OMat, screening and relaxations of candidate slabs, 3 runs (at most 128 atoms): from 89 s (1 face) to 6.2 min (14 faces) on 16 vCPUs (AMD EPYC), summing to 9.5 min.", "r²SCAN+rVV10 single point, 26 runs: from 12 s (16 atoms, 90 k-points) to 3.4 min (64 atoms, 50 k-points, cell with vacuum) on 16 vCPUs (AMD EPYC), summing to 29 min.", "r²SCAN+rVV10 single point, 2 runs (8 atoms): 28 s (144 k-points) and 29 s (140 k-points) on 4 vCPUs (AMD EPYC).", "r²SCAN+rVV10 relaxation in a fixed cell, 10 runs (cell with vacuum): from 51 s (24 atoms, 16 k-points, 5 steps) to 3.5 min (64 atoms, 8 k-points, 8 steps) on 16 vCPUs (AMD EPYC), summing to 18 min.", "r²SCAN+rVV10 single point with band energies, 5 runs (cell with vacuum): from 69 s (32 atoms, 20 k-points, bands at 29 k-points) to 4.4 min (64 atoms, 15 k-points, bands at 22 k-points) on 16 vCPUs (AMD EPYC), summing to 13 min.", "r²SCAN+rVV10 single point with band energies, 2 runs (8 atoms, bands at 1 k-point): 9 s (75 k-points) and 12 s (5×5×5 k-mesh) on 4 vCPUs (AMD EPYC).", "HSE06 single point (8 atoms, 75 k-points): 21 s on 16 vCPUs (AMD EPYC).", "HSE06 single point, 4 runs: from 52 s (8 atoms, 75 k-points) to 12 min (24 atoms, 9 k-points, cell with vacuum) on 16 vCPUs (AMD EPYC), summing to 34 min.", "HSE06 single point, 2 runs (48 atoms, cell with vacuum): 30 min (4 k-points) and 39 min (6 k-points) on 32 vCPUs (AMD EPYC).", "HSE06 single point with band energies (8 atoms, 75 k-points, bands at 3 k-points): 45 s on 16 vCPUs (AMD EPYC).", "Together these used 65 vCPU-hours.", "These runs were for 5 cuts of its faces together."]}}